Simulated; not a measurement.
{"formula": "RbUNbO6", "space_group": "Imma", "property": "relaxed structure and formation energy", "method": {"name": "r²SCAN", "program": "dft", "known_error": "On compounds of Pa to Cm in our tests, with or without rVV10, it missed over 50 measured formation enthalpies by 0.07 to 0.08 eV per atom and 147 volumes by 2.2% on average. Its competing phases and elements may have used any of our builds. Put on one zero, their energies agreed within 0.13 meV per atom in nine of ten, but about one magnetic run in fifty ended in another state."}, "notes": ["A learned potential took the relaxation's first steps, and DFT finished it. No distortion of lower symmetry was looked for, except any that an order of spins or orbitals brings, so the crystal may be unstable against one.", "The values with spin–orbit coupling rest on a further run, with no atom moved. All the others leave it out. With Pa to Cm we haven't tested the coupling's effect on the formation energy against measurement, and it can differ much between functionals and between programs.", "The hull is built from a list of measured and predicted phases of these elements, in the same method. Most of those were relaxed by a learned potential and then loosely by DFT, which in a few left the potential's cell as it was.", "In our tests the cohesive energies of 22 transition metals missed by 0.4 eV per atom on average, and a compound carries its elements' errors in proportion.", "In our tests the cohesive energies of Th to Cm missed by up to 1 eV per atom.", "A label such as O1 counts that element's sites, in the structure's order.", "The formation energy is relative to bcc Rb, α-U, bcc Nb and O₂ molecules.", "Our list of phases has no other structure of this formula, so none was compared.", "Uranium has no stable isotope, so this crystal is radioactive.", "Where empty 5f levels set the gap, that in r²SCAN can be far narrower than a hybrid functional's, and we haven't tested it against measurement.", "With spin–orbit coupling a gap in r²SCAN is usually too narrow, so it needn't be nearer the real one than the gap without."], "values": {"formation_energy_eV_per_atom": -2.969, "energy_above_hull_meV_per_atom": 31, "cohesive_energy_eV_per_atom": 6.27, "band_gap_eV": 2.05, "gap_is_direct": true, "least_direct_gap_eV": 2.05, "density_g_per_cm3": 5.44, "volume_Å3_per_atom": 17.37, "magnetic_order": "none", "formation_energy_with_spin_orbit_eV_per_atom": -3.0, "band_gap_with_spin_orbit_eV": 1.71, "least_direct_gap_with_spin_orbit_eV": 1.74, "dimensions_of_bonding": 3, "is_polar": false, "nearest_neighbours_Å": {"Nb–O": 1.95, "U–O": 2.05, "Rb–O": 3.18}, "neighbours": {"Rb": "12 O at 3.18 to 3.73 Å [6 more O at 4.05 to 4.13 Å]", "U": "6 O (4 at 2.05 and 2 at 2.12 Å) [UO₆ octahedron]", "Nb": "6 O (2 at 1.95 and 4 at 2.00 Å) [NbO₆ octahedron]", "O1": "2 Nb at 1.95 Å (145° apart) and 1 Rb at 3.18 Å", "O2": "2 U at 2.12 Å (136° apart) and 3 Rb (1 at 3.48 and 2 at 3.73 Å)", "O3": "1 Nb at 2.00 Å, 1 U at 2.05 Å and 2 Rb at 3.38 and 3.60 Å"}, "shortest_distances_of_other_pairs_Å": {"Nb–Nb": 3.72, "U–Nb": 3.81, "U–U": 3.92}, "lowest_mixture_of_other_formulas": [{"formula": "Rb2U2O7", "space_group": "Imma", "share_of_atoms": 0.489, "formation_energy_eV_per_atom": -3.064, "structure_is_by_analogy": true}, {"formula": "RbNb5O13", "space_group": "Pbcm", "share_of_atoms": 0.422, "formation_energy_eV_per_atom": -2.875, "structure_is_by_analogy": true}, {"formula": "UO3", "space_group": "I4/mmm", "share_of_atoms": 0.089, "formation_energy_eV_per_atom": -3.24, "structure_is_from": "our own calculations"}], "energy_above_that_mixture_meV_per_atom": 31}, "structure": {"cell": {"a": 7.437, "b": 7.843, "c": 10.722}, "sites": [["Rb", "4e", 0, 0.25, 0.6012], ["U", "4a", 0, 0, 0], ["Nb", "4c", 0.25, 0.25, 0.25], ["O", "4e", 0, 0.25, 0.3049], ["O", "4e", 0, 0.25, 0.9254], ["O", "16j", 0.1969, 0.0688, 0.1247]], "relaxed_in": "r²SCAN", "before_relaxation": {"source": "a calculated one from the Alexandria database", "space_group": "Imma", "cell": {"a": 7.539, "b": 7.903, "c": 10.858}, "sites": [["Rb", "4e", 0, 0.25, 0.6123], ["U", "4a", 0, 0, 0], ["Nb", "4c", 0.25, 0.25, 0.25], ["O", "4e", 0, 0.25, 0.3064], ["O", "4e", 0, 0.25, 0.9271], ["O", "16j", 0.1942, 0.067, 0.1253]]}}, "notes_on_the_results": {"notes": ["Through its 6 O, U shares corners with 2 U (U–O–U 136°) and 4 Nb. Through its 6 O, Nb shares corners with 4 U and 2 Nb (Nb–O–Nb 145°). That count leaves out Rb.", "The Rb₂U₂O₇ in the mixture lies 12 meV per atom below a measured form, which is in space group P2_1/c (COD 1529012).", "No moments survive from a start with parallel spins.", "The band gap is direct, at the zone-boundary point k = (0, 0, 1). Here k is in the reciprocal axes of the conventional cell."]}, "run_times": {"relaxation_and_ground_state": ["The learned potential PET-OMat, first guess at the structure, which DFT may not use (18 atoms): 9 s on 4 vCPUs (AMD EPYC).", "r²SCAN single point, 3 runs (18 atoms): from 9 s (3×3×3 k-mesh, spin-polarised) to 22 s (5×5×5 k-mesh) on 4 vCPUs, summing to 42 s.", "r²SCAN relaxation (18 atoms, 3×3×3 k-mesh, 8 steps): 87 s on 4 vCPUs (Intel Xeon).", "r²SCAN single point with band energies (18 atoms, 3×3×3 k-mesh, bands at 56 k-points): 15 s on 16 vCPUs (Intel Xeon).", "r²SCAN single point with band energies (18 atoms, 3×3×3 k-mesh, bands at 23 k-points): 20 s on 4 vCPUs (Intel Xeon).", "r²SCAN+SOC single point with band energies, 2 runs (18 atoms, 3×3×3 k-mesh): 7 s (bands at 9 k-points) and 18 s (with a search for the band edges over many further k-points) on 16 vCPUs (AMD EPYC).", "Together these used 21 vCPU-minutes."]}}